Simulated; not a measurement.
{"formula": "Ba12As5N2", "space_group": "C2/m", "property": "orbital make-up of the electronic states", "method": {"name": "r²SCAN+rVV10, with Löwdin's projections of the states", "program": "our DFT code", "known_error": "In our tests on 61 crystals, our DFT code and VASP agreed within 0.05 eV on a centre and 1 point on a share nine times in ten, but another choice of orbitals often changes a share by 10 to 60% of itself, and typically moves a centre by 0.1 eV, or by 0.3 for an early metal's d and 0.7 for a metal's p."}, "notes": ["Our DFT code projects the states on free atoms' orbitals, made orthogonal by Löwdin's method, and our own script averages over energy, so counts and shares are approximate.", "A shell's centre is the mean energy of the middle 80% of its filled states, over all its element's atoms, and its marks are the means around their 10% and 90% points. Its count includes its share of the bonds, so a formally empty shell has one too.", "What a shell has below the lowest energy that is counted, as in the 2s bands of N, O and F, is left out, so its count can be short.", "Energies are from the valence-band top, and states are counted down to −12 eV, or −17 for Ba 5p and As 4s. A shell may have gaps between its marks, so its centre is a mean and needn't be a level. Weight in a distant band can pull a mark far out, and the centre too.", "The shares of the highest filled and the lowest empty state are means over any states that are degenerate with them. Those within 0.3 eV can differ, since a flatter band nearby can outweigh that state.", "The rest of the states lies in shells that aren't named, such as most elements' outer s, or in no orbital, as between the atoms. Most metals' empty p shells aren't projected on, so their neighbours' counts and shares take in part of that weight.", "The empty d shell of Ba is projected on for the shares, and not for the counts.", "The d shell of Ba is wide enough to take in part of the neighbours' states, so its weight in the filled states can be too high.", "These states are calculated without spin–orbit coupling, which would split Ba 5p.", "The remaining notes are on the crystal's structure and ground state.", "r²SCAN+rVV10 can choose the wrong magnetic order, or give one to a crystal that really has none."], "structure": {"cell": {"a": 17.888, "b": 8.247, "c": 10.308, "beta": 106.43}, "sites": [["Ba", "4i", 0.0068, 0, 0.3244], ["Ba", "4i", 0.4983, 0, 0.3144], ["Ba", "8j", 0.1481, 0.2539, 0.0709], ["Ba", "8j", 0.1637, 0.2563, 0.5858], ["As", "2a", 0, 0, 0], ["As", "4i", 0.3044, 0, 0.1509], ["As", "4i", 0.3147, 0, 0.659], ["N", "4h", 0, 0.2468, 0.5]], "relaxed_in": "r²SCAN+rVV10", "starting_structure": "a calculated one from the Alexandria database"}, "values": {"filled_shells": {"Ba 5p": {"electrons_per_atom": 6.0, "centre_eV": -14.07, "lower_mark_eV": -14.6, "upper_mark_eV": -13.4}, "As 4s": {"electrons_per_atom": 1.8, "centre_eV": -9.77, "lower_mark_eV": -10.9, "upper_mark_eV": -9.6}, "As 4p": {"electrons_per_atom": 4.8, "centre_eV": -1.84, "lower_mark_eV": -2.5, "upper_mark_eV": -1.3}, "N 2p": {"electrons_per_atom": 4.7, "centre_eV": -1.78, "lower_mark_eV": -2.4, "upper_mark_eV": -1.3}}, "shares_within_0.3_eV_of_the_valence_band_top_percent": {"Ba 5d": 63, "As 4p": 11, "N 2p": 2, "As 4s": 1, "the rest": 23}, "shares_within_0.3_eV_of_the_conduction_band_bottom_percent": {"Ba 5d": 79, "As 4p": 4, "As 4s": 1, "N 2p": 1, "the rest": 15}, "shares_of_the_highest_filled_state_percent": {"Ba 5d": 60, "As 4p": 11, "As 4s": 1, "the rest": 28}, "shares_of_the_lowest_empty_state_percent": {"Ba 5d": 83, "As 4p": 3, "N 2p": 2, "As 4s": 1, "the rest": 10}}, "ground_state": {"method": "r²SCAN+rVV10", "program": "our DFT code", "energy_above_hull_meV_per_atom": 67, "magnetic_order": "antiferromagnetic"}, "notes_on_the_results": {"notes": ["The highest energy at which Ba 5p holds most of the states is −13.48 eV, and the next band begins 1.55 eV above that.", "The remaining notes are on the crystal's structure and ground state.", "Each spin is spread over several atoms or lies between them. The spin density's absolute value adds up to 2.62 μB per formula unit, and the moments within atomic spheres, without their signs, to 0.37. The state that counts as parallel spins has a net moment of 1.00 μB per formula unit, though part of that state's own spin density is opposed, so that its absolute value adds up to 2.59."]}, "run_times": {"this_property": ["Our DFT code, r²SCAN+rVV10 single point with density of states, 2 runs (38 atoms, 3×3×3 k-mesh, 144-point k-mesh for the density of states, spin-polarised): 35 to 51 min each on 16 vCPUs (Intel Xeon).", "Of these, the runs added for the analysis of the shells (methods run: r²SCAN+rVV10) used 9.3 vCPU-hours.", "Of these, the runs added for the analysis of the band edges (methods run: r²SCAN+rVV10) used 14 vCPU-hours.", "A calculation may also rest on runs that weren't added for it."]}}